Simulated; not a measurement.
{"film": "amorphous ZrSiO₄", "guest": "Al", "method": "Plane-wave PAW DFT in our DFT code, at Γ, in fixed periodic cells with one added atom of the guest. Many starts were proposed by a learned potential, and r²SCAN found every structure here, with a cutoff of 330 eV, coarse grids and a held total spin. Energies are single points at those structures, with a free spin and the program's search for lower electronic states, in r²SCAN, r²SCAN+rVV10 and PBEsol at 570 eV, and in HSE06 and DD-PBE0 at 510 eV. (The cutoffs are smooth, and the program's warnings quote their upper ends, 10% higher.) Another method may prefer another site, spin or path than r²SCAN's. DD-PBE0 is PBE0 with 1/ε∞ of exact exchange, here 0.3. A full shell with a wide gap was tested for a magnetic state only in r²SCAN. There is no spin–orbit coupling, and no thermal or zero-point term. A cell's highest filled and lowest empty Kohn–Sham levels are given where they lie at the guest, shifted for its images, which can put them outside the gap.", "cells": "The film is modelled by 6 periodic cells, with no surface, which were chosen from 8 for a low energy, a wide gap and few dangling bonds. First the learned potential PET-MAD-S 1.6 quenched them from the melt at a median rate of about 70 K/ps, with springs to keep hot anions from pairing. r²SCAN, in an earlier build of our DFT code, then aged each by keeping whichever of over 100 local disturbances lowered it, and r²SCAN+rVV10 relaxed it to zero stress. This record uses 2 of them.", "check_against_measurements": "We found no measured energy of solution or charge level to check these against. Ten ions' bonds in silica, two silicate glasses and As₂Se₃ were a mean of 3.7% from those in X-ray absorption, and mostly too long, which missed our mark of 3%. The measured ions have compensating charges nearby, which these lack, and six are in a glass of another composition.", "known_errors": "Cells scatter by a median 0.14 eV, and in 10 trials another seed's first search moved the stablest energy by a mean of 0.15 eV (each about 6% of a typical one), and at worst by 0.65 eV. In cells four times as large, 9 energies at charge +1 moved by a mean of 0.02 eV (about 1%), 16 at +2 by 0.10 eV (2%), and 10 at higher charges by 0.25 eV (5%), and at worst by 0.53 eV. About a tenth of charged sites have a potential that is centred away from the guest, and can be further off. VASP's r²SCAN, at the same structures, differed from 21 energies of solution by a mean of 0.04 eV (1.5%). A search twice as hard found a site over 0.1 eV lower for 16 of 81 charges, and ended that much higher for 3. Real films have rarer and deeper sites, and other defects, than a few small cells do, and their density may differ.", "film_alone": {"atoms_in_a_cell": {"O": 72, "Si": 18, "Zr": 18}, "density_g_per_cm3": 3.84, "r²SCAN_permittivity_at_Γ_as_a_median_of_three_cells": {"static": 10.43, "optical": 3.29}, "gap_at_Γ_eV": {"r²SCAN": 4.34, "r²SCAN+rVV10": 4.32, "PBEsol": 3.81, "HSE06": 5.51, "DD-PBE0": 6.78}}, "definitions": "An energy of solution is that of moving one atom from its own crystal (fcc Al, relaxed in each semilocal method on a dense mesh), or from the vacuum, to the lowest site found in a cell. Any electrons go to or from the middle of that method's gap. A real contact sets another Fermi level, and each eV higher adds the charge × 1 eV, so a negative energy needn't mean that the metal dissolves. A charge is the whole cell's, and needn't be the guest's oxidation state. Its images are corrected by Kumagai and Oba's scheme. Charges from 0 to +3 were tried. A learned potential relaxed over 100 starts in a cell, in its voids and its bonds, and at each charge r²SCAN relaxed the lowest few and some others. In cell 1 r²SCAN also started from low sites found there for W, Mn and Ru. In cell 2 r²SCAN also started from low sites found there for Co, Ti and Au. The guest replaces no atom, so a slow reaction with the film could end lower. A charge has values only if r²SCAN leaves no loose electron, hole or spin in the film in at least half of the cells, though the film's own bonds may take up or give a pair of electrons. A level under 0 or over the gap lies in a band. Two of the film's atoms count as bonded up to 0.33 Å over their covalent radii's sum, unless both are Si, Ge, B or P and they share two or more N, O or C neighbours. A bond is listed as broken or made only if their distance also changes by over 0.5 Å, and a metal's contacts with metals, Si or Ge aren't listed.", "stablest_charge_at_mid-gap": {"r²SCAN": "+3", "r²SCAN+rVV10": "+3", "PBEsol": "+3", "HSE06": "+3", "DD-PBE0": "+3"}, "its_mean_energy_of_solution_eV": {"from_its_crystal": {"r²SCAN": -4.13, "r²SCAN+rVV10": -4.22, "PBEsol": -3.65}, "from_the_free_atom": {"r²SCAN": -7.71, "r²SCAN+rVV10": -7.96, "PBEsol": -7.46, "HSE06": -7.97, "DD-PBE0": -8.19}}, "references'_moments_μB": {"the_free_atom": 1.0}, "methods_agree_on": {"the_sign_from_its_crystal": true, "the_sign_from_the_free_atom": true}, "by_charge": {"+3": {"mean_from_its_crystal_eV": {"r²SCAN": -4.13, "r²SCAN+rVV10": -4.22, "PBEsol": -3.65}, "mean_from_the_free_atom_eV": {"r²SCAN": -7.71, "r²SCAN+rVV10": -7.96, "PBEsol": -7.46, "HSE06": -7.97, "DD-PBE0": -8.19}, "r²SCAN_lowest_sites": {"cell 1": {"from_its_crystal_eV": -5.08, "charge_correction_in_that_eV": 0.78, "film's_bonds_changed": {"broken": {"Zr–O": 10}, "made": {"Zr–O": 9, "Si–O": 1}}, "neighbours_Å": "O 1.72, O 1.75, O 1.83, O 1.91, O 2.11", "guest's_Bader_charge_e": 2.6, "cell's_moment_μB": 0, "atoms_within_3.6_Å_of_the_guest_xyz": "O -0.93 -0.27 1.42; O 0.14 -1.45 -0.97; O 1.68 -0.29 0.67; O 0.35 1.69 -0.83; O -1.76 0.54 -1.02; Si -0.78 1.44 -2.04; Si -0.86 -2.63 -1.25; Si 2.12 -1.60 1.60; O -0.14 0.46 -3.15; Si -1.44 0.01 2.87; O -2.00 -2.79 -0.13; Si -3.39 0.34 -1.06"}, "cell 2": {"from_its_crystal_eV": -3.17, "charge_correction_in_that_eV": 1.26, "film's_bonds_changed": {"broken": {"Zr–O": 5}, "made": {"Zr–O": 2}}, "neighbours_Å": "O 1.72, O 1.76, O 1.85, O 1.87", "guest's_Bader_charge_e": 2.6, "cell's_moment_μB": 0, "atoms_within_3.6_Å_of_the_guest_xyz": "O 1.23 -1.12 0.42; O 0.33 1.54 0.79; O -1.42 -0.27 1.16; O -0.25 0.14 -1.85; Zr -1.16 1.71 2.30; Si 0.67 1.21 -2.78; Si 1.86 -2.34 1.24; O 1.90 1.73 -1.97; Si -2.03 -1.52 2.05; O 0.78 0.50 3.13; Zr 2.01 1.93 2.01"}}}}, "charges_with_no_value": {"0": "In r²SCAN an electron lies in the film, away from the guest, in most or all of the cells.", "+1": "In r²SCAN an electron lies in the film, away from the guest, in most or all of the cells.", "+2": "In r²SCAN an electron lies in the film, away from the guest, in most or all of the cells."}, "run_times": ["the guest's starting places, by geometry alone, 2 runs: 5 to 6 s each on 4 vCPUs (AMD EPYC).", "relaxations with a learned potential, and not DFT, 16 runs (109 atoms): 8 to 24 s each on one shared H100.", "relaxations at each charge, in r²SCAN at the searches' cutoff, in our DFT code, 2 runs (109 atoms): 831 to 1,286 s each on 8 vCPUs (AMD EPYC, Intel Xeon).", "relaxations at each charge, in r²SCAN at the searches' cutoff, in our DFT code, 6 runs (109 atoms): 73 to 380 s each on 4 vCPUs (AMD EPYC, Intel Xeon).", "single points in r²SCAN, then r²SCAN+rVV10, then PBEsol, with the search for lower states, in our DFT code, 6 runs (108 to 109 atoms): 109 to 287 s each on 8 vCPUs (AMD EPYC, Intel Xeon).", "single points in HSE06, then DD-PBE0, with the search for lower states, in our DFT code, 3 runs (108 to 109 atoms): 15 to 18 s each on one H200.", "relaxations of the film with the guest taken out, in r²SCAN at the searches' cutoff, in our DFT code, 2 runs (108 atoms): 170 to 387 s each on 4 vCPUs (AMD EPYC, Intel Xeon).", "single points in r²SCAN, with the search for lower states, in our DFT code, 2 runs (108 atoms): 147 to 158 s each on 8 vCPUs (AMD EPYC, Intel Xeon).", "single points in HSE06, then DD-PBE0, with the search for lower states, in our DFT code, 2 runs (109 atoms): 18 to 52 s each on one H100.", "single points in HSE06, then DD-PBE0, with the search for lower states, in our DFT code (109 atoms): 455 s on 16 vCPUs (AMD EPYC).", "the free atom in r²SCAN, in our DFT code (1 atoms): 227 s on 8 vCPUs (AMD EPYC).", "the free atom in r²SCAN+rVV10, in our DFT code (1 atoms): 298 s on 8 vCPUs (AMD EPYC).", "the free atom in PBEsol, in our DFT code (1 atoms): 52 s on 8 vCPUs (AMD EPYC).", "the free atom in HSE06, in our DFT code (1 atoms): 107 s on 8 vCPUs (AMD EPYC).", "the free atom in DD-PBE0, in our DFT code (1 atoms): 128 s on 8 vCPUs (AMD EPYC).", "the guest's own crystal, relaxed in r²SCAN, in our DFT code (1 atoms): 9 s on 8 vCPUs (AMD EPYC).", "the guest's own crystal, relaxed in r²SCAN+rVV10, in our DFT code (1 atoms): 8 s on 8 vCPUs (AMD EPYC).", "the guest's own crystal, relaxed in PBEsol, in our DFT code (1 atoms): 6 s on 8 vCPUs (AMD EPYC)."]}